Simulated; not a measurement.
{"material": "YGa on AlN(000-1)", "family": "contacts to nitride semiconductors", "design": {"semiconductor": "AlN", "face": "(000-1)", "contact": "YGa"}, "name": "YGa on AlN(000-1)", "semiconductor": "AlN", "semiconductor_face": "(000-1)", "contact": "YGa", "contact_structure": "relaxed from COD 2310244", "contact_space_group": "Cmcm", "spin": "none, so any magnetic order is left out", "terminating_element": null, "segregated_element": null, "method": "Periodic cells of alternating semiconductor and contact, each with two interfaces and its own orientation of the contact, which takes the strain. The learned potential PET-MAD chose each cell's endings and arrangement. Our DFT code then relaxed all but the semiconductor's middle in r²SCAN (PAW, 480 eV). A barrier joins r²SCAN's Fermi level to the bulk's HSE06 band edges through the electrostatic potential in that middle, with spin–orbit coupling in the valence edge. It is the named face's, and the interface energy is the mean of that face's and the opposite one's. The interface energy is against the bulk semiconductor and the strained contact, whose strain energy is the learned potential's, at the chemical potentials given, which are in the middle of any range that is left free, and against the pure element for any added atoms. That with no reservoir has each cell at the potentials that favour it least, of those that the two crystals allow. A relaxation has settled once its forces are under 0.12 eV/Å and the next step promises under 0.03 eV, or once they are under 0.35 eV/Å and two steps have gained under 0.03 eV.", "check_against_measurements": {"summary": "This method failed its comparison with measurements on such contacts. Against published electron barriers of 13 contacts on GaN and AlN, it was 1.16 eV off (root mean square), though studies of n-type and p-type layers differ by more than that among themselves. Within one study, the difference between two contacts was 1.00 eV off, which is worse than the 0.42 eV of predicting none. AlGaN₂, BN, most compounds and interface energies are unchecked. That comparison came before the search was made to favour stoichiometric faces, and a rerun of most of its cases was still worse than predicting none. The calculated gaps of GaN and AlN are 3.15 and 5.61 eV, against a measured 3.43 (Liu et al., MRS Proceedings) and 6.02 (Physical Review B 82, 075208, 2010). So these values are this method's, and aren't known to be a real contact's.", "properties": {}}, "notes": ["on this polar face the barrier is rough, as the potential's slope in the semiconductor's middle is followed in a straight line to the face", "every interface is clean and at 0 K; the search lets the outer 3 to 4 Å of each crystal mix, which for a reactive metal can take up most or all of the contact, as that may be only 11 Å thick", "the search is short and can miss the lowest arrangement, and the barriers have no image lowering or band bending", "the k-mesh is shifted to leave out the zone's centre, so states at a band's very edge aren't sampled; a negative barrier means that the Fermi level lies in the band, and its size is rough", "VASP supplied the band edges' small steps from the k-mesh to the true extrema, and the spin–orbit shift", "in choosing the cells, any more or less N than a stoichiometric face has was priced at whichever end of the semiconductor's range of chemical potentials favours it least", "the search could add or remove outer atoms, so the element that meets the contact needn't be the one that usually ends this face"], "electron_barrier_eV": 2.16, "hole_barrier_eV": 3.44, "hse06_band_gap_eV": 5.61, "interface_energy_J_per_m2": 1.73, "interface_energy_with_no_reservoir_J_per_m2": 1.91, "values_are": "means over the cells", "cells_without_a_result": 0, "barrier_standard_error_eV": 0.16, "barrier_standard_error_is": "from the 0.27 eV by which such a contact's cells usually scatter", "chemical_potentials_against_the_elements_eV": {"Al": -1.63, "N": -1.63, "Y": -0.78, "Ga": -0.78}, "cells": [{"contact_face": "(001)", "contact_strains_percent": [-0.7, -4.6], "area_angstrom2": 66.8, "formula": "Al72Ga24N72Y25", "electron_barrier_eV": 2.19, "hole_barrier_eV": 3.42, "interface_energy_J_per_m2": 1.78, "rough_electron_barrier_at_the_opposite_face_eV": 2.37, "k_mesh": [4, 4, 1], "largest_force_eV_per_angstrom": 0.072, "relaxation_settled": true, "thickest_mixed_layer_angstrom": 0.0, "contact_atoms": 49, "contact_atoms_over_3.6_angstrom_from_the_semiconductors": 36, "structure_from_the_learned_potential": {"lattice_angstrom": [[6.212, 5.38, 0.0], [-6.212, 5.38, 0.0], [-1.926, 0.391, 40.034]], "species": ["Y", "Y", "Ga", "Ga", "Ga", "Y", "Ga", "Y", "Y", "Y", "Ga", "Ga", "Ga", "Ga", "Al", "Al", "Al", "Al", "Al", "Al", "Al", "Al", "N", "N", "N", "N", "N", "N", "N", "N", "Al", "Al", "Al", "Al", "Al", "Al", "Al", "Al", "N", "N", "N", "N", "N", "N", "N", "N", "Al", "Al", "Al", "Al", "Al", "Al", "Al", "Al", "N", "N", "N", "N", "N", "N", "N", "N", "Al", "Al", "Al", "Al", "Al", "Al", "Al", "Al", "N", "N", "N", "N", "N", "N", "N", "N", "Al", "Al", "Al", "Al", "Al", "Al", "Al", "Al", "N", "N", "N", "N", "N", "N", "N", "N", "Al", "Al", "Al", "Al", "Al", "Al", "Al", "Al", "N", "N", "N", "N", "N", "N", "N", "N", "Al", "Al", "Al", "Al", "Al", "Al", "Al", "Al", "N", "N", "N", "N", "N", "N", "N", "N", "Al", "Al", "Al", "Al", "Al", "Al", "Al", "Al", "N", "N", "N", "N", "N", "N", "N", "N", "Al", "Al", "Al", "Al", "Al", "Al", "Al", "Al", "N", "N", "N", "N", "N", "N", "N", "N", "Y", "Y", "Y", "Y", "Ga", "Ga", "Ga", "Ga", "Y", "Y", "Y", "Ga", "Ga", "Ga", "Y", "Y", "Y", "Ga", "Ga", "Ga", "Y", "Y", "Y", "Ga", "Ga", "Ga", "Y", "Y", "Y", "Ga", "Ga", "Ga", "Y", "Y", "Y"], "cartesian_positions_angstrom": [[-3.114, 6.39, -15.369], [-1.119, 1.014, -15.277], [-3.169, 3.362, -15.083], [-1.049, 8.678, -15.202], [1.038, 3.381, -15.22], [1.037, 6.385, -15.158], [1.095, 1.884, -13.129], [0.832, 9.442, -13.032], [-0.995, 3.952, -13.077], [3.176, 3.933, -13.063], [-0.96, 7.042, -12.933], [2.735, 7.104, -12.653], [-3.14, 5.883, -12.627], [-1.095, 0.854, -12.362], [1.524, 2.638, -10.436], [-1.497, 8.023, -10.409], [-0.021, 5.424, -10.177], [1.647, 8.037, -10.246], [3.128, 5.445, -10.224], [-1.596, 2.608, -10.207], [-3.121, 5.366, -10.189], [6.175, 5.417, -10.151], [3.11, 3.589, -9.88], [-0.017, 3.588, -9.788], [0.049, 8.951, -9.753], [1.544, 6.258, -9.643], [-4.676, 6.297, -9.631], [-3.076, 3.582, -9.59], [-1.562, 6.294, -9.625], [4.63, 6.262, -9.49], [3.106, 3.583, -7.822], [-0.003, 3.583, -7.774], [0.014, 8.957, -7.774], [-4.66, 6.287, -7.733], [1.552, 6.27, -7.714], [-3.098, 3.588, -7.698], [-1.56, 6.29, -7.726], [4.654, 6.27, -7.633], [1.558, 2.71, -7.217], [-1.557, 8.092, -7.213], [-0.008, 5.37, -7.193], [3.089, 5.35, -7.171], [1.552, 8.062, -7.173], [-1.536, 2.701, -7.149], [0.015, 10.739, -7.168], [-3.108, 5.389, -7.164], [-3.107, 5.386, -5.254], [-1.554, 8.078, -5.276], [-1.545, 2.698, -5.242], [-0.002, 5.375, -5.264], [1.55, 8.068, -5.255], [0.01, -0.01, -5.254], [1.557, 2.698, -5.278], [3.098, 5.363, -5.254], [-4.66, 6.285, -4.694], [3.107, 3.578, -4.688], [-3.108, 3.588, -4.69], [-1.55, 6.282, -4.7], [-0.002, 8.961, -4.688], [4.657, 6.27, -4.702], [0.008, 3.588, -4.687], [1.55, 6.273, -4.694], [-4.659, 6.276, -2.781], [3.106, 3.586, -2.781], [-3.106, 3.586, -2.781], [-1.553, 6.276, -2.781], [0.0, 8.966, -2.781], [4.659, 6.276, -2.781], [0.0, 3.586, -2.781], [1.553, 6.276, -2.781], [-3.106, 5.38, -2.193], [-1.553, 8.069, -2.193], [-1.553, 2.69, -2.193], [0.0, 5.38, -2.193], [1.553, 8.069, -2.193], [0.0, 0.0, -2.193], [1.553, 2.69, -2.193], [3.106, 5.38, -2.193], [-3.106, 5.38, -0.294], [-1.553, 8.069, -0.294], [-1.553, 2.69, -0.294], [0.0, 5.38, -0.294], [1.553, 8.069, -0.294], [0.0, 0.0, -0.294], [1.553, 2.69, -0.294], [3.106, 5.38, -0.294], [-4.659, 6.276, 0.294], [3.106, 3.586, 0.294], [-3.106, 3.586, 0.294], [-1.553, 6.276, 0.294], [0.0, 8.966, 0.294], [4.659, 6.276, 0.294], [0.0, 3.586, 0.294], [1.553, 6.276, 0.294], [-4.659, 6.276, 2.193], [3.106, 3.586, 2.193], [-3.106, 3.586, 2.193], [-1.553, 6.276, 2.193], [0.0, 8.966, 2.193], [4.659, 6.276, 2.193], [0.0, 3.586, 2.193], [1.553, 6.276, 2.193], [-3.106, 5.38, 2.781], [-1.553, 8.069, 2.781], [-1.553, 2.69, 2.781], [0.0, 5.38, 2.781], [1.553, 8.069, 2.781], [0.0, 0.0, 2.781], [1.553, 2.69, 2.781], [3.106, 5.38, 2.781], [-3.102, 5.381, 4.671], [-1.549, 8.064, 4.671], [-1.553, 2.693, 4.672], [-0.001, 5.378, 4.673], [1.554, 8.071, 4.672], [-0.002, 0.002, 4.669], [1.552, 2.688, 4.673], [3.107, 5.382, 4.667], [-4.658, 6.269, 5.283], [3.109, 3.586, 5.265], [-3.106, 3.591, 5.284], [-1.552, 6.272, 5.3], [-0.0, 8.969, 5.278], [4.657, 6.28, 5.286], [-0.001, 3.585, 5.287], [1.552, 6.274, 5.277], [3.117, 3.587, 7.135], [-0.002, 8.974, 7.154], [1.549, 6.264, 7.158], [-4.657, 6.259, 7.162], [-3.108, 3.598, 7.165], [4.645, 6.292, 7.169], [-0.005, 3.589, 7.173], [-1.54, 6.268, 7.194], [1.569, 2.676, 7.738], [1.552, 8.067, 7.755], [-1.548, 8.079, 7.769], [3.104, 5.37, 7.777], [6.196, 5.388, 7.791], [-1.568, 2.706, 7.798], [0.018, 5.37, 7.81], [-3.108, 5.381, 7.825], [1.599, 2.675, 9.579], [1.536, 8.012, 9.604], [-1.542, 8.087, 9.639], [3.088, 5.346, 9.656], [6.104, 5.416, 9.657], [-1.572, 2.742, 9.682], [-3.049, 5.418, 9.714], [0.061, 5.331, 9.72], [0.042, 3.519, 10.283], [3.112, 3.553, 10.296], [-1.492, 6.294, 10.284], [0.029, 8.96, 10.333], [4.598, 6.34, 10.334], [1.586, 6.295, 10.361], [-4.708, 6.25, 10.389], [-3.187, 3.591, 10.403], [-4.764, 4.42, 11.882], [0.578, 2.301, 12.15], [3.179, 6.827, 12.175], [-0.74, 7.01, 12.298], [3.228, 3.866, 12.43], [-3.162, 7.378, 14.186], [1.232, 7.763, 14.292], [-1.006, 2.166, 14.49], [5.226, 4.559, 14.568], [1.172, 4.629, 14.626], [-2.811, 4.48, 14.665], [1.172, 9.13, 16.523], [-0.88, 3.724, 16.609], [3.194, 3.678, 16.49], [1.137, 1.433, 16.476], [-0.916, 6.861, 16.401], [3.202, 6.816, 16.569], [1.132, 7.498, 18.59], [-0.912, 2.117, 18.627], [-2.986, 7.484, 18.572], [1.167, 4.439, 18.602], [-0.921, 9.811, 18.553], [-2.998, 4.449, 18.594], [1.134, 9.11, 20.682], [-0.923, 3.736, 20.678], [3.25, 3.728, 20.664], [1.164, 1.412, 20.697], [-0.921, 6.783, 20.658], [3.21, 6.798, 20.689], [1.117, 7.491, 22.744], [-0.937, 2.148, 22.746], [-2.937, 7.496, 22.738], [1.171, 4.436, 22.752], [-0.908, 9.806, 22.792], [-3.017, 4.422, 22.801]]}, "structure_relaxed_in_r2scan": {"lattice_angstrom": [[6.212, 5.38, 0.0], [-6.212, 5.38, 0.0], [-1.943, 0.401, 40.062]], "species": ["Y", "Y", "Ga", "Ga", "Ga", "Y", "Ga", "Y", "Y", "Y", "Ga", "Ga", "Ga", "Ga", "Al", "Al", "Al", "Al", "Al", "Al", "Al", "Al", "N", "N", "N", "N", "N", "N", "N", "N", "Al", "Al", "Al", "Al", "Al", "Al", "Al", "Al", "N", "N", "N", "N", "N", "N", "N", "N", "Al", "Al", "Al", "Al", "Al", "Al", "Al", "Al", "N", "N", "N", "N", "N", "N", "N", "N", "Al", "Al", "Al", "Al", "Al", "Al", "Al", "Al", "N", "N", "N", "N", "N", "N", "N", "N", "Al", "Al", "Al", "Al", "Al", "Al", "Al", "Al", "N", "N", "N", "N", "N", "N", "N", "N", "Al", "Al", "Al", "Al", "Al", "Al", "Al", "Al", "N", "N", "N", "N", "N", "N", "N", "N", "Al", "Al", "Al", "Al", "Al", "Al", "Al", "Al", "N", "N", "N", "N", "N", "N", "N", "N", "Al", "Al", "Al", "Al", "Al", "Al", "Al", "Al", "N", "N", "N", "N", "N", "N", "N", "N", "Al", "Al", "Al", "Al", "Al", "Al", "Al", "Al", "N", "N", "N", "N", "N", "N", "N", "N", "Y", "Y", "Y", "Y", "Ga", "Ga", "Ga", "Ga", "Y", "Y", "Y", "Ga", "Ga", "Ga", "Y", "Y", "Y", "Ga", "Ga", "Ga", "Y", "Y", "Y", "Ga", "Ga", "Ga", "Y", "Y", "Y", "Ga", "Ga", "Ga", "Y", "Y", "Y"], "cartesian_positions_angstrom": [[-3.037, 6.366, -15.413], [-1.048, 0.992, -15.347], [-3.105, 3.371, -15.273], [-0.942, 8.667, -15.298], [1.131, 3.363, -15.269], [1.104, 6.358, -15.245], [1.177, 1.961, -13.127], [0.949, 9.448, -13.142], [-1.032, 3.893, -13.174], [3.32, 3.931, -13.147], [-0.827, 7.012, -12.831], [2.716, 6.938, -12.664], [-3.064, 5.915, -12.643], [-0.991, 0.846, -12.428], [1.528, 2.656, -10.429], [-1.484, 8.027, -10.368], [-0.029, 5.424, -10.29], [1.629, 8.024, -10.288], [3.1, 5.44, -10.288], [-1.578, 2.6, -10.231], [-3.113, 5.367, -10.203], [6.174, 5.402, -10.199], [3.122, 3.583, -9.834], [-0.017, 3.591, -9.761], [0.05, 8.953, -9.706], [1.525, 6.254, -9.641], [-4.676, 6.292, -9.644], [-3.08, 3.572, -9.616], [-1.558, 6.284, -9.618], [4.622, 6.249, -9.523], [3.109, 3.586, -7.845], [-0.003, 3.59, -7.805], [0.017, 8.958, -7.781], [-4.664, 6.288, -7.758], [1.543, 6.265, -7.748], [-3.098, 3.582, -7.729], [-1.554, 6.282, -7.744], [4.65, 6.265, -7.676], [1.558, 2.709, -7.205], [-1.557, 8.087, -7.196], [-0.008, 5.368, -7.169], [3.087, 5.353, -7.163], [1.556, 8.059, -7.162], [-1.536, 2.696, -7.15], [0.012, 10.745, -7.156], [-3.112, 5.385, -7.161], [-3.108, 5.383, -5.266], [-1.556, 8.077, -5.285], [-1.546, 2.695, -5.258], [-0.002, 5.374, -5.272], [1.552, 8.065, -5.266], [0.006, -0.008, -5.264], [1.557, 2.698, -5.29], [3.097, 5.365, -5.268], [-4.66, 6.284, -4.683], [3.106, 3.58, -4.677], [-3.107, 3.587, -4.678], [-1.551, 6.281, -4.686], [-0.001, 8.961, -4.677], [4.656, 6.272, -4.686], [0.007, 3.586, -4.675], [1.551, 6.272, -4.678], [-4.659, 6.276, -2.781], [3.106, 3.586, -2.781], [-3.106, 3.586, -2.781], [-1.553, 6.276, -2.781], [0.0, 8.966, -2.781], [4.659, 6.276, -2.781], [0.0, 3.586, -2.781], [1.553, 6.276, -2.781], [-3.106, 5.38, -2.193], [-1.553, 8.069, -2.193], [-1.553, 2.69, -2.193], [0.0, 5.38, -2.193], [1.553, 8.069, -2.193], [0.0, 0.0, -2.193], [1.553, 2.69, -2.193], [3.106, 5.38, -2.193], [-3.106, 5.38, -0.294], [-1.553, 8.069, -0.294], [-1.553, 2.69, -0.294], [0.0, 5.38, -0.294], [1.553, 8.069, -0.294], [0.0, 0.0, -0.294], [1.553, 2.69, -0.294], [3.106, 5.38, -0.294], [-4.659, 6.276, 0.294], [3.106, 3.586, 0.294], [-3.106, 3.586, 0.294], [-1.553, 6.276, 0.294], [0.0, 8.966, 0.294], [4.659, 6.276, 0.294], [0.0, 3.586, 0.294], [1.553, 6.276, 0.294], [-4.659, 6.276, 2.193], [3.106, 3.586, 2.193], [-3.106, 3.586, 2.193], [-1.553, 6.276, 2.193], [0.0, 8.966, 2.193], [4.659, 6.276, 2.193], [0.0, 3.586, 2.193], [1.553, 6.276, 2.193], [-3.106, 5.38, 2.781], [-1.553, 8.069, 2.781], [-1.553, 2.69, 2.781], [0.0, 5.38, 2.781], [1.553, 8.069, 2.781], [0.0, 0.0, 2.781], [1.553, 2.69, 2.781], [3.106, 5.38, 2.781], [-3.102, 5.381, 4.679], [-1.55, 8.065, 4.681], [-1.555, 2.694, 4.682], [-0.003, 5.377, 4.684], [1.553, 8.072, 4.681], [-0.004, 0.0, 4.68], [1.552, 2.687, 4.683], [3.107, 5.382, 4.676], [-4.658, 6.267, 5.269], [3.11, 3.586, 5.256], [-3.108, 3.593, 5.273], [-1.554, 6.274, 5.289], [-0.0, 8.968, 5.271], [4.657, 6.281, 5.274], [-0.001, 3.584, 5.274], [1.553, 6.276, 5.262], [3.122, 3.585, 7.143], [-0.003, 8.974, 7.17], [1.55, 6.267, 7.157], [-4.658, 6.254, 7.163], [-3.11, 3.6, 7.172], [4.642, 6.294, 7.177], [-0.006, 3.589, 7.178], [-1.543, 6.272, 7.205], [1.569, 2.672, 7.702], [1.552, 8.065, 7.733], [-1.546, 8.079, 7.76], [3.098, 5.369, 7.749], [6.195, 5.392, 7.765], [-1.571, 2.71, 7.766], [0.017, 5.374, 7.771], [-3.11, 5.383, 7.806], [1.597, 2.667, 9.555], [1.542, 8.02, 9.611], [-1.533, 8.086, 9.664], [3.077, 5.349, 9.647], [6.108, 5.422, 9.656], [-1.582, 2.742, 9.678], [-3.064, 5.414, 9.726], [0.06, 5.332, 9.695], [0.042, 3.523, 10.209], [3.105, 3.554, 10.252], [-1.488, 6.286, 10.247], [0.037, 8.975, 10.281], [4.583, 6.336, 10.266], [1.576, 6.29, 10.321], [-4.716, 6.265, 10.351], [-3.185, 3.592, 10.37], [-4.797, 4.417, 11.934], [0.645, 2.408, 12.144], [3.243, 6.783, 12.21], [-0.706, 6.816, 12.337], [3.33, 3.816, 12.381], [-3.169, 7.286, 14.11], [1.287, 7.774, 14.278], [-0.95, 2.108, 14.475], [5.252, 4.492, 14.602], [1.245, 4.585, 14.686], [-2.715, 4.452, 14.697], [1.221, 9.09, 16.526], [-0.811, 3.676, 16.638], [3.249, 3.701, 16.576], [1.214, 1.385, 16.474], [-0.869, 6.811, 16.392], [3.259, 6.771, 16.582], [1.18, 7.476, 18.588], [-0.842, 2.078, 18.643], [-2.927, 7.448, 18.575], [1.219, 4.419, 18.623], [-0.848, 9.803, 18.556], [-2.943, 4.42, 18.595], [1.196, 9.061, 20.663], [-0.869, 3.694, 20.659], [3.311, 3.675, 20.647], [1.222, 1.357, 20.709], [-0.858, 6.737, 20.641], [3.264, 6.732, 20.663], [1.166, 7.448, 22.705], [-0.88, 2.141, 22.72], [-2.873, 7.472, 22.718], [1.236, 4.421, 22.722], [-0.846, 9.822, 22.716], [-2.949, 4.405, 22.762]]}}, {"contact_face": "(111)", "contact_strains_percent": [4.5, -4.3], "area_angstrom2": 66.8, "formula": "Al72Ga18N72Y20", "electron_barrier_eV": 2.2, "hole_barrier_eV": 3.41, "interface_energy_J_per_m2": 1.76, "rough_electron_barrier_at_the_opposite_face_eV": 2.3, "k_mesh": [4, 4, 1], "largest_force_eV_per_angstrom": 0.102, "relaxation_settled": true, "thickest_mixed_layer_angstrom": 0.0, "contact_atoms": 38, "contact_atoms_over_3.6_angstrom_from_the_semiconductors": 24, "structure_from_the_learned_potential": {"lattice_angstrom": [[-3.106, 5.38, 0.0], [-7.765, -8.069, 0.0], [0.736, 0.018, 36.63]], "species": ["Y", "Y", "Ga", "Ga", "Y", "Ga", "Y", "Y", "Y", "Ga", "Ga", "Ga", "Al", "Al", "Al", "Al", "Al", "Al", "Al", "Al", "N", "N", "N", "N", "N", "N", "N", "N", "Al", "Al", "Al", "Al", "Al", "Al", "Al", "Al", "N", "N", "N", "N", "N", "N", "N", "N", "Al", "Al", "Al", "Al", "Al", "Al", "Al", "Al", "N", "N", "N", "N", "N", "N", "N", "N", "Al", "Al", "Al", "Al", "Al", "Al", "Al", "Al", "N", "N", "N", "N", "N", "N", "N", "N", "Al", "Al", "Al", "Al", "Al", "Al", "Al", "Al", "N", "N", "N", "N", "N", "N", "N", "N", "Al", "Al", "Al", "Al", "Al", "Al", "Al", "Al", "N", "N", "N", "N", "N", "N", "N", "N", "Al", "Al", "Al", "Al", "Al", "Al", "Al", "Al", "N", "N", "N", "N", "N", "N", "N", "N", "Al", "Al", "Al", "Al", "Al", "Al", "Al", "Al", "N", "N", "N", "N", "N", "N", "N", "N", "Al", "Al", "Al", "Al", "Al", "Al", "Al", "Al", "N", "N", "N", "N", "N", "N", "N", "N", "Y", "Y", "Y", "Y", "Ga", "Ga", "Ga", "Ga", "Y", "Y", "Y", "Y", "Ga", "Ga", "Ga", "Ga", "Y", "Y", "Y", "Y", "Ga", "Ga", "Ga", "Ga", "Y", "Y"], "cartesian_positions_angstrom": [[-4.141, -0.907, -15.473], [-8.065, -4.861, -15.422], [-6.239, 1.441, -15.26], [-10.21, -2.517, -15.224], [-5.559, -3.363, -13.348], [-6.507, -0.376, -13.279], [-1.683, 0.799, -13.134], [-5.205, 2.164, -12.618], [-9.056, -1.677, -12.765], [-2.759, 3.798, -12.963], [-4.077, -0.912, -12.536], [-7.923, -4.641, -12.426], [-6.26, -0.026, -10.379], [-3.109, 5.305, -10.371], [-4.609, -2.613, -10.313], [-3.167, -0.013, -10.296], [-6.264, -5.299, -10.246], [-7.699, -2.795, -10.266], [-1.526, 2.692, -10.259], [-4.641, 2.719, -9.449], [-9.293, -1.797, -9.839], [-1.563, 0.863, -9.752], [-4.664, -4.449, -9.71], [-4.718, 0.9, -9.653], [-6.215, -1.79, -9.685], [-3.045, 3.591, -9.585], [-7.788, -4.509, -9.514], [-3.108, -1.754, -9.547], [-9.302, -1.781, -7.811], [-4.66, -4.476, -7.778], [-1.546, 0.891, -7.783], [-6.24, -1.804, -7.767], [-4.682, 0.807, -7.694], [-2.995, 3.638, -7.658], [-7.751, -4.493, -7.662], [-3.189, -1.756, -7.647], [-7.748, -8.03, -7.192], [-6.237, -0.018, -7.17], [-6.183, -5.395, -7.187], [-7.784, -2.682, -7.179], [-4.646, 2.691, -7.323], [-3.094, 0.022, -7.152], [-4.697, -2.699, -7.157], [-1.531, 2.653, -7.137], [-7.77, -2.682, -5.259], [-6.228, -0.008, -5.253], [-4.655, 2.689, -5.274], [-6.198, -5.388, -5.263], [-4.681, -2.702, -5.247], [-3.094, 0.012, -5.238], [-9.304, -5.394, -5.235], [0.01, 0.022, -5.26], [-9.317, -1.793, -4.684], [-4.66, -4.486, -4.684], [-3.103, -1.799, -4.726], [-7.756, -4.483, -4.702], [-6.217, -1.793, -4.684], [-4.662, 0.903, -4.716], [-3.11, 3.588, -4.727], [-1.547, 0.89, -4.678], [-9.318, -1.793, -2.781], [-4.659, -4.483, -2.781], [-3.106, -1.793, -2.781], [-7.765, -4.483, -2.781], [-6.212, -1.793, -2.781], [-4.659, 0.897, -2.781], [-3.106, 3.586, -2.781], [-1.553, 0.897, -2.781], [-7.765, -2.69, -2.193], [-6.212, 0.0, -2.193], [-4.659, 2.69, -2.193], [-6.212, -5.38, -2.193], [-4.659, -2.69, -2.193], [-3.106, 0.0, -2.193], [-9.318, -5.38, -2.193], [0.0, 0.0, -2.193], [-7.765, -2.69, -0.294], [-6.212, 0.0, -0.294], [-4.659, 2.69, -0.294], [-6.212, -5.38, -0.294], [-4.659, -2.69, -0.294], [-3.106, 0.0, -0.294], [-9.318, -5.38, -0.294], [0.0, 0.0, -0.294], [-9.318, -1.793, 0.294], [-4.659, -4.483, 0.294], [-3.106, -1.793, 0.294], [-7.765, -4.483, 0.294], [-6.212, -1.793, 0.294], [-4.659, 0.897, 0.294], [-3.106, 3.586, 0.294], [-1.553, 0.897, 0.294], [-9.318, -1.793, 2.193], [-4.659, -4.483, 2.193], [-3.106, -1.793, 2.193], [-7.765, -4.483, 2.193], [-6.212, -1.793, 2.193], [-4.659, 0.897, 2.193], [-3.106, 3.586, 2.193], [-1.553, 0.897, 2.193], [-7.765, -2.69, 2.781], [-6.212, 0.0, 2.781], [-4.659, 2.69, 2.781], [-6.212, -5.38, 2.781], [-4.659, -2.69, 2.781], [-3.106, 0.0, 2.781], [-9.318, -5.38, 2.781], [0.0, 0.0, 2.781], [-7.766, -2.688, 4.673], [-6.21, 0.0, 4.672], [-4.657, 2.69, 4.675], [-6.21, -5.38, 4.67], [-4.66, -2.687, 4.669], [-3.104, 0.001, 4.668], [-9.315, -5.381, 4.673], [-0.0, -0.004, 4.674], [-9.321, -1.793, 5.285], [-4.657, -4.479, 5.28], [-3.11, -1.791, 5.281], [-7.76, -4.482, 5.278], [-6.213, -1.792, 5.288], [-4.656, 0.893, 5.282], [-3.104, 3.581, 5.286], [-1.554, 0.894, 5.285], [-9.333, -1.794, 7.168], [-4.657, -4.47, 7.158], [-7.751, -4.48, 7.157], [-6.219, -1.794, 7.172], [-4.655, 0.896, 7.161], [-1.55, 0.895, 7.168], [-3.102, 3.571, 7.174], [-3.113, -1.788, 7.158], [-0.015, -0.018, 7.784], [-7.778, -2.688, 7.78], [-6.193, -5.375, 7.779], [-6.214, 0.007, 7.778], [-9.288, -5.381, 7.778], [-4.678, 2.684, 7.763], [-4.662, -2.682, 7.804], [-3.103, 0.002, 7.807], [-3.148, 5.281, 9.662], [-6.2, 0.011, 9.636], [-7.843, -2.653, 9.647], [-6.166, -5.383, 9.652], [-4.702, 2.689, 9.632], [-9.23, -5.337, 9.654], [-4.642, -2.66, 9.688], [-3.094, -0.026, 9.687], [-9.398, -1.795, 10.283], [-3.103, 3.479, 10.252], [-7.673, -4.46, 10.362], [-3.098, -1.783, 10.322], [-6.258, -1.767, 10.337], [-4.661, 0.901, 10.362], [-1.526, 0.941, 10.408], [-4.653, -4.456, 10.421], [-3.128, 1.833, 11.889], [-6.387, -3.356, 12.004], [-7.4, -6.758, 12.205], [-6.478, 0.26, 12.479], [-3.341, -1.93, 12.408], [-10.025, -3.99, 13.591], [-1.872, -0.393, 14.222], [-5.921, -4.84, 14.429], [-8.061, -2.261, 14.973], [-4.174, 1.972, 15.017], [-4.526, -2.005, 15.08], [-8.49, -5.918, 15.517], [-2.854, 4.579, 15.931], [-6.602, 0.336, 15.517], [-3.055, 2.635, 17.644], [-6.853, -1.41, 17.486], [-5.862, -4.399, 17.533], [-2.083, -0.317, 17.663], [-5.56, 1.237, 18.346], [-9.446, -2.723, 18.45], [-8.428, -5.675, 18.568], [-4.522, -1.764, 18.423], [-0.954, 0.559, 20.429], [-4.783, -3.57, 20.3], [-6.857, -1.174, 20.578], [-3.002, 2.909, 20.7]]}, "structure_relaxed_in_r2scan": {"lattice_angstrom": [[-3.106, 5.38, 0.0], [-7.765, -8.069, 0.0], [0.897, 0.287, 36.678]], "species": ["Y", "Y", "Ga", "Ga", "Y", "Ga", "Y", "Y", "Y", "Ga", "Ga", "Ga", "Al", "Al", "Al", "Al", "Al", "Al", "Al", "Al", "N", "N", "N", "N", "N", "N", "N", "N", "Al", "Al", "Al", "Al", "Al", "Al", "Al", "Al", "N", "N", "N", "N", "N", "N", "N", "N", "Al", "Al", "Al", "Al", "Al", "Al", "Al", "Al", "N", "N", "N", "N", "N", "N", "N", "N", "Al", "Al", "Al", "Al", "Al", "Al", "Al", "Al", "N", "N", "N", "N", "N", "N", "N", "N", "Al", "Al", "Al", "Al", "Al", "Al", "Al", "Al", "N", "N", "N", "N", "N", "N", "N", "N", "Al", "Al", "Al", "Al", "Al", "Al", "Al", "Al", "N", "N", "N", "N", "N", "N", "N", "N", "Al", "Al", "Al", "Al", "Al", "Al", "Al", "Al", "N", "N", "N", "N", "N", "N", "N", "N", "Al", "Al", "Al", "Al", "Al", "Al", "Al", "Al", "N", "N", "N", "N", "N", "N", "N", "N", "Al", "Al", "Al", "Al", "Al", "Al", "Al", "Al", "N", "N", "N", "N", "N", "N", "N", "N", "Y", "Y", "Y", "Y", "Ga", "Ga", "Ga", "Ga", "Y", "Y", "Y", "Y", "Ga", "Ga", "Ga", "Ga", "Y", "Y", "Y", "Y", "Ga", "Ga", "Ga", "Ga", "Y", "Y"], "cartesian_positions_angstrom": [[-4.297, -1.031, -15.533], [-8.198, -5.025, -15.525], [-6.443, 1.258, -15.41], [-10.323, -2.61, -15.355], [-5.701, -3.504, -13.347], [-6.655, -0.531, -13.266], [-1.785, 0.648, -13.209], [-5.362, 2.085, -12.959], [-9.238, -1.779, -12.828], [-2.91, 3.634, -12.952], [-4.177, -0.998, -12.579], [-8.073, -4.767, -12.495], [-6.242, -0.014, -10.378], [-3.136, 5.332, -10.359], [-4.605, -2.634, -10.31], [-3.181, -0.028, -10.296], [-6.246, -5.311, -10.329], [-7.704, -2.783, -10.309], [-1.529, 2.674, -10.263], [-4.581, 2.737, -10.098], [-9.301, -1.798, -9.838], [-1.589, 0.858, -9.711], [-4.663, -4.458, -9.717], [-4.704, 0.91, -9.662], [-6.207, -1.791, -9.694], [-3.038, 3.603, -9.589], [-7.767, -4.509, -9.56], [-3.072, -1.791, -9.596], [-9.31, -1.791, -7.842], [-4.659, -4.478, -7.801], [-1.562, 0.884, -7.783], [-6.217, -1.79, -7.787], [-4.678, 0.893, -7.752], [-3.077, 3.594, -7.714], [-7.761, -4.494, -7.711], [-3.111, -1.795, -7.719], [-7.752, -8.048, -7.189], [-6.224, -0.001, -7.175], [-6.192, -5.397, -7.184], [-7.775, -2.68, -7.184], [-4.65, 2.691, -7.157], [-3.114, 0.005, -7.166], [-4.673, -2.694, -7.17], [-1.547, 2.666, -7.147], [-7.769, -2.683, -5.28], [-6.217, -0.0, -5.276], [-4.656, 2.689, -5.262], [-6.202, -5.389, -5.281], [-4.666, -2.694, -5.272], [-3.108, 0.003, -5.267], [-9.316, -5.39, -5.259], [0.005, 0.01, -5.28], [-9.318, -1.794, -4.676], [-4.66, -4.484, -4.679], [-3.108, -1.795, -4.683], [-7.76, -4.484, -4.69], [-6.216, -1.792, -4.681], [-4.662, 0.896, -4.678], [-3.104, 3.592, -4.682], [-1.552, 0.889, -4.674], [-9.318, -1.793, -2.781], [-4.659, -4.483, -2.781], [-3.106, -1.793, -2.781], [-7.765, -4.483, -2.781], [-6.212, -1.793, -2.781], [-4.659, 0.897, -2.781], [-3.106, 3.586, -2.781], [-1.553, 0.897, -2.781], [-7.765, -2.69, -2.193], [-6.212, 0.0, -2.193], [-4.659, 2.69, -2.193], [-6.212, -5.38, -2.193], [-4.659, -2.69, -2.193], [-3.106, 0.0, -2.193], [-9.318, -5.38, -2.193], [0.0, 0.0, -2.193], [-7.765, -2.69, -0.294], [-6.212, 0.0, -0.294], [-4.659, 2.69, -0.294], [-6.212, -5.38, -0.294], [-4.659, -2.69, -0.294], [-3.106, 0.0, -0.294], [-9.318, -5.38, -0.294], [0.0, 0.0, -0.294], [-9.318, -1.793, 0.294], [-4.659, -4.483, 0.294], [-3.106, -1.793, 0.294], [-7.765, -4.483, 0.294], [-6.212, -1.793, 0.294], [-4.659, 0.897, 0.294], [-3.106, 3.586, 0.294], [-1.553, 0.897, 0.294], [-9.318, -1.793, 2.193], [-4.659, -4.483, 2.193], [-3.106, -1.793, 2.193], [-7.765, -4.483, 2.193], [-6.212, -1.793, 2.193], [-4.659, 0.897, 2.193], [-3.106, 3.586, 2.193], [-1.553, 0.897, 2.193], [-7.765, -2.69, 2.781], [-6.212, 0.0, 2.781], [-4.659, 2.69, 2.781], [-6.212, -5.38, 2.781], [-4.659, -2.69, 2.781], [-3.106, 0.0, 2.781], [-9.318, -5.38, 2.781], [0.0, 0.0, 2.781], [-7.767, -2.688, 4.682], [-6.212, 0.0, 4.681], [-4.658, 2.69, 4.685], [-6.211, -5.378, 4.681], [-4.662, -2.688, 4.677], [-3.105, 0.001, 4.677], [-9.317, -5.38, 4.682], [-0.001, -0.004, 4.684], [-9.322, -1.792, 5.272], [-4.657, -4.479, 5.27], [-3.112, -1.791, 5.267], [-7.762, -4.481, 5.267], [-6.214, -1.792, 5.276], [-4.657, 0.892, 5.269], [-3.104, 3.581, 5.276], [-1.554, 0.895, 5.27], [-9.336, -1.793, 7.175], [-4.656, -4.467, 7.168], [-7.75, -4.478, 7.165], [-6.216, -1.796, 7.179], [-4.654, 0.896, 7.166], [-1.552, 0.895, 7.169], [-3.103, 3.57, 7.185], [-3.113, -1.791, 7.166], [-0.019, -0.016, 7.754], [-7.778, -2.682, 7.75], [-6.194, -5.374, 7.748], [-6.211, 0.005, 7.747], [-9.287, -5.382, 7.749], [-4.678, 2.683, 7.739], [-4.66, -2.679, 7.788], [-3.103, 0.001, 7.776], [-3.151, 5.289, 9.655], [-6.199, 0.01, 9.624], [-7.841, -2.645, 9.64], [-6.173, -5.375, 9.651], [-4.695, 2.688, 9.636], [-9.233, -5.335, 9.652], [-4.65, -2.666, 9.71], [-3.098, -0.025, 9.678], [-9.405, -1.792, 10.227], [-3.1, 3.487, 10.201], [-7.682, -4.447, 10.298], [-3.094, -1.783, 10.287], [-6.259, -1.765, 10.303], [-4.658, 0.898, 10.312], [-1.534, 0.939, 10.359], [-4.644, -4.47, 10.352], [-3.105, 1.797, 11.92], [-6.481, -3.333, 12.054], [-7.34, -6.82, 12.242], [-6.486, 0.219, 12.448], [-3.274, -1.897, 12.384], [-9.769, -4.046, 13.529], [-1.874, -0.256, 14.192], [-5.921, -4.717, 14.519], [-7.999, -2.13, 14.931], [-4.204, 2.102, 14.998], [-4.53, -1.886, 15.022], [-8.458, -5.834, 15.513], [-2.776, 4.679, 15.798], [-6.584, 0.455, 15.528], [-3.042, 2.757, 17.604], [-6.818, -1.295, 17.48], [-5.831, -4.324, 17.566], [-2.044, -0.235, 17.556], [-5.524, 1.35, 18.292], [-9.389, -2.637, 18.388], [-8.416, -5.613, 18.523], [-4.479, -1.614, 18.407], [-0.924, 0.636, 20.362], [-4.794, -3.411, 20.283], [-6.856, -1.035, 20.531], [-2.962, 3.044, 20.648]]}}, {"contact_face": "(111)", "contact_strains_percent": [6.6, -6.2], "area_angstrom2": 66.8, "formula": "Al72Ga17N72Y20", "electron_barrier_eV": 2.1, "hole_barrier_eV": 3.51, "interface_energy_J_per_m2": 1.64, "rough_electron_barrier_at_the_opposite_face_eV": 2.33, "k_mesh": [4, 4, 1], "largest_force_eV_per_angstrom": 0.109, "relaxation_settled": true, "thickest_mixed_layer_angstrom": 0.0, "contact_atoms": 37, "contact_atoms_over_3.6_angstrom_from_the_semiconductors": 24, "structure_from_the_learned_potential": {"lattice_angstrom": [[-3.106, 5.38, 0.0], [-7.765, -8.069, 0.0], [2.423, 4.466, 36.424]], "species": ["Y", "Y", "Ga", "Ga", "Y", "Ga", "Y", "Y", "Y", "Ga", "Ga", "Ga", "Al", "Al", "Al", "Al", "Al", "Al", "Al", "Al", "N", "N", "N", "N", "N", "N", "N", "N", "Al", "Al", "Al", "Al", "Al", "Al", "Al", "Al", "N", "N", "N", "N", "N", "N", "N", "N", "Al", "Al", "Al", "Al", "Al", "Al", "Al", "Al", "N", "N", "N", "N", "N", "N", "N", "N", "Al", "Al", "Al", "Al", "Al", "Al", "Al", "Al", "N", "N", "N", "N", "N", "N", "N", "N", "Al", "Al", "Al", "Al", "Al", "Al", "Al", "Al", "N", "N", "N", "N", "N", "N", "N", "N", "Al", "Al", "Al", "Al", "Al", "Al", "Al", "Al", "N", "N", "N", "N", "N", "N", "N", "N", "Al", "Al", "Al", "Al", "Al", "Al", "Al", "Al", "N", "N", "N", "N", "N", "N", "N", "N", "Al", "Al", "Al", "Al", "Al", "Al", "Al", "Al", "N", "N", "N", "N", "N", "N", "N", "N", "Al", "Al", "Al", "Al", "Al", "Al", "Al", "Al", "N", "N", "N", "N", "N", "N", "N", "N", "Y", "Y", "Y", "Ga", "Y", "Ga", "Ga", "Y", "Y", "Y", "Y", "Ga", "Ga", "Ga", "Ga", "Y", "Y", "Y", "Y", "Ga", "Ga", "Ga", "Ga", "Y", "Y"], "cartesian_positions_angstrom": [[-5.157, -4.661, -15.485], [-2.869, 2.117, -15.524], [-7.729, -5.984, -15.402], [-5.296, 0.566, -15.341], [-0.802, -0.198, -13.451], [-3.692, -0.114, -13.307], [-6.195, -1.639, -13.143], [-5.844, 2.229, -12.994], [-8.004, -4.64, -12.816], [-9.148, -1.768, -12.532], [-2.958, 2.343, -12.53], [-5.03, -4.609, -12.449], [-3.12, 0.004, -10.381], [-6.259, 0.071, -10.302], [-7.796, -2.647, -10.292], [-4.664, -2.768, -10.28], [-4.528, 2.699, -10.252], [-1.643, 2.644, -10.224], [-10.812, -2.656, -10.156], [-6.196, -5.379, -10.166], [-3.082, -1.823, -9.823], [-6.197, -1.771, -9.781], [-7.805, -4.486, -9.761], [-4.657, 0.883, -9.701], [-1.562, 0.843, -9.67], [-9.296, -1.766, -9.559], [-3.081, 3.644, -9.56], [-4.673, -4.489, -9.54], [-3.099, -1.797, -7.803], [-6.204, -1.782, -7.785], [-7.778, -4.481, -7.759], [-4.662, 0.884, -7.768], [-1.557, 0.88, -7.735], [-3.106, 3.597, -7.681], [-4.658, -4.48, -7.673], [-9.312, -1.784, -7.67], [-4.653, -2.665, -7.202], [-3.11, -0.017, -7.202], [-7.743, -2.693, -7.194], [-4.672, 2.68, -7.197], [-9.311, -5.39, -7.181], [-6.204, -0.012, -7.176], [-6.232, -5.363, -7.157], [-7.767, -8.059, -7.142], [-7.752, -2.692, -5.262], [-6.204, -0.006, -5.261], [-4.668, 2.684, -5.269], [-6.218, -5.372, -5.246], [-4.654, -2.676, -5.271], [-3.108, -0.007, -5.272], [-9.314, -5.384, -5.257], [-0.004, 0.002, -5.239], [-9.311, -1.793, -4.694], [-4.655, -4.477, -4.703], [-3.105, -1.794, -4.69], [-7.77, -4.48, -4.683], [-6.209, -1.795, -4.688], [-4.656, 0.894, -4.694], [-3.11, 3.58, -4.698], [-1.56, 0.895, -4.688], [-9.318, -1.793, -2.781], [-4.659, -4.483, -2.781], [-3.106, -1.793, -2.781], [-7.765, -4.483, -2.781], [-6.212, -1.793, -2.781], [-4.659, 0.897, -2.781], [-3.106, 3.586, -2.781], [-1.553, 0.897, -2.781], [-7.765, -2.69, -2.193], [-6.212, 0.0, -2.193], [-4.659, 2.69, -2.193], [-6.212, -5.38, -2.193], [-4.659, -2.69, -2.193], [-3.106, 0.0, -2.193], [-9.318, -5.38, -2.193], [0.0, 0.0, -2.193], [-7.765, -2.69, -0.294], [-6.212, 0.0, -0.294], [-4.659, 2.69, -0.294], [-6.212, -5.38, -0.294], [-4.659, -2.69, -0.294], [-3.106, 0.0, -0.294], [-9.318, -5.38, -0.294], [0.0, 0.0, -0.294], [-9.318, -1.793, 0.294], [-4.659, -4.483, 0.294], [-3.106, -1.793, 0.294], [-7.765, -4.483, 0.294], [-6.212, -1.793, 0.294], [-4.659, 0.897, 0.294], [-3.106, 3.586, 0.294], [-1.553, 0.897, 0.294], [-9.318, -1.793, 2.193], [-4.659, -4.483, 2.193], [-3.106, -1.793, 2.193], [-7.765, -4.483, 2.193], [-6.212, -1.793, 2.193], [-4.659, 0.897, 2.193], [-3.106, 3.586, 2.193], [-1.553, 0.897, 2.193], [-7.765, -2.69, 2.781], [-6.212, 0.0, 2.781], [-4.659, 2.69, 2.781], [-6.212, -5.38, 2.781], [-4.659, -2.69, 2.781], [-3.106, 0.0, 2.781], [-9.318, -5.38, 2.781], [0.0, 0.0, 2.781], [-7.764, -2.69, 4.674], [-6.212, 0.002, 4.67], [-4.658, 2.691, 4.664], [-6.211, -5.381, 4.67], [-4.658, -2.692, 4.67], [-3.106, -0.0, 4.672], [-9.318, -5.382, 4.672], [0.005, 0.002, 4.669], [-9.316, -1.791, 5.292], [-4.661, -4.485, 5.288], [-3.104, -1.797, 5.28], [-7.765, -4.487, 5.279], [-6.209, -1.791, 5.282], [-4.661, 0.902, 5.285], [-3.109, 3.588, 5.281], [-1.55, 0.89, 5.281], [-7.765, -4.491, 7.158], [-3.097, -1.798, 7.156], [-1.545, 0.878, 7.159], [-3.113, 3.596, 7.159], [-6.212, -1.788, 7.161], [-4.667, 0.912, 7.164], [-4.668, -4.491, 7.171], [-9.307, -1.786, 7.181], [-1.572, 2.676, 7.749], [-3.117, -0.006, 7.755], [-4.652, -2.69, 7.776], [-7.752, -2.702, 7.769], [-6.215, 0.004, 7.795], [-10.852, -2.691, 7.806], [-6.218, -5.369, 7.815], [-4.653, 2.705, 7.821], [-1.596, 2.621, 9.594], [-3.15, 0.002, 9.608], [-4.658, -2.676, 9.628], [-7.748, -2.762, 9.637], [-6.196, 0.022, 9.67], [-10.775, -2.65, 9.697], [-6.274, -5.344, 9.716], [-4.644, 2.71, 9.72], [-4.646, 0.92, 10.255], [-1.559, 0.84, 10.282], [-7.872, -4.526, 10.314], [-9.215, -1.768, 10.325], [-6.208, -1.811, 10.347], [-3.108, -1.77, 10.392], [-4.664, -4.472, 10.416], [-3.09, 3.63, 10.463], [-7.73, -1.012, 11.967], [-1.726, -0.625, 12.002], [-9.205, -4.594, 12.267], [-4.803, 0.854, 12.269], [-4.53, -2.904, 12.433], [-2.843, 1.289, 14.138], [-5.482, -5.087, 14.416], [-5.542, 0.028, 14.789], [-7.699, -6.844, 14.813], [-1.975, -1.704, 15.33], [-7.456, -2.94, 15.236], [-2.154, 3.584, 15.256], [-4.551, -2.994, 15.491], [-8.355, -5.245, 17.279], [-6.023, 1.499, 17.331], [-5.437, -5.303, 17.468], [-3.084, 1.381, 17.394], [-10.528, -3.007, 18.047], [-5.083, -1.558, 18.082], [-7.626, -2.972, 18.238], [-2.168, -1.683, 18.342], [-6.003, -3.774, 20.031], [-3.668, 2.808, 20.161], [-6.227, 1.501, 20.406], [-8.518, -5.2, 20.324]]}, "structure_relaxed_in_r2scan": {"lattice_angstrom": [[-3.106, 5.38, 0.0], [-7.765, -8.069, 0.0], [2.387, 4.374, 36.465]], "species": ["Y", "Y", "Ga", "Ga", "Y", "Ga", "Y", "Y", "Y", "Ga", "Ga", "Ga", "Al", "Al", "Al", "Al", "Al", "Al", "Al", "Al", "N", "N", "N", "N", "N", "N", "N", "N", "Al", "Al", "Al", "Al", "Al", "Al", "Al", "Al", "N", "N", "N", "N", "N", "N", "N", "N", "Al", "Al", "Al", "Al", "Al", "Al", "Al", "Al", "N", "N", "N", "N", "N", "N", "N", "N", "Al", "Al", "Al", "Al", "Al", "Al", "Al", "Al", "N", "N", "N", "N", "N", "N", "N", "N", "Al", "Al", "Al", "Al", "Al", "Al", "Al", "Al", "N", "N", "N", "N", "N", "N", "N", "N", "Al", "Al", "Al", "Al", "Al", "Al", "Al", "Al", "N", "N", "N", "N", "N", "N", "N", "N", "Al", "Al", "Al", "Al", "Al", "Al", "Al", "Al", "N", "N", "N", "N", "N", "N", "N", "N", "Al", "Al", "Al", "Al", "Al", "Al", "Al", "Al", "N", "N", "N", "N", "N", "N", "N", "N", "Al", "Al", "Al", "Al", "Al", "Al", "Al", "Al", "N", "N", "N", "N", "N", "N", "N", "N", "Y", "Y", "Y", "Ga", "Y", "Ga", "Ga", "Y", "Y", "Y", "Y", "Ga", "Ga", "Ga", "Ga", "Y", "Y", "Y", "Y", "Ga", "Ga", "Ga", "Ga", "Y", "Y"], "cartesian_positions_angstrom": [[-5.201, -4.562, -15.555], [-2.928, 2.177, -15.561], [-7.771, -5.93, -15.434], [-5.33, 0.577, -15.334], [-0.809, -0.148, -13.489], [-3.722, -0.088, -13.241], [-6.23, -1.622, -13.265], [-5.877, 2.339, -13.072], [-8.001, -4.602, -12.836], [-9.145, -1.755, -12.593], [-2.969, 2.421, -12.565], [-5.04, -4.568, -12.498], [-3.124, -0.024, -10.407], [-6.243, 0.071, -10.325], [-7.778, -2.631, -10.314], [-4.667, -2.743, -10.319], [-4.563, 2.704, -10.265], [-1.649, 2.636, -10.255], [-10.808, -2.664, -10.234], [-6.186, -5.372, -10.217], [-3.094, -1.82, -9.749], [-6.199, -1.763, -9.736], [-7.807, -4.486, -9.772], [-4.646, 0.888, -9.69], [-1.558, 0.843, -9.682], [-9.298, -1.764, -9.582], [-3.088, 3.634, -9.576], [-4.669, -4.48, -9.563], [-3.104, -1.799, -7.812], [-6.202, -1.781, -7.8], [-7.778, -4.483, -7.797], [-4.656, 0.885, -7.784], [-1.558, 0.874, -7.771], [-3.108, 3.595, -7.712], [-4.658, -4.476, -7.707], [-9.315, -1.785, -7.712], [-4.655, -2.668, -7.179], [-3.107, -0.015, -7.185], [-7.748, -2.694, -7.191], [-4.669, 2.681, -7.181], [-9.31, -5.392, -7.183], [-6.205, -0.006, -7.166], [-6.23, -5.364, -7.161], [-7.766, -8.062, -7.144], [-7.756, -2.693, -5.279], [-6.208, -0.004, -5.271], [-4.666, 2.684, -5.278], [-6.219, -5.373, -5.264], [-4.657, -2.68, -5.278], [-3.107, -0.005, -5.281], [-9.314, -5.384, -5.275], [-0.002, 0.002, -5.256], [-9.312, -1.792, -4.683], [-4.659, -4.479, -4.686], [-3.105, -1.794, -4.678], [-7.77, -4.481, -4.676], [-6.212, -1.795, -4.678], [-4.657, 0.893, -4.68], [-3.108, 3.581, -4.685], [-1.558, 0.896, -4.677], [-9.318, -1.793, -2.781], [-4.659, -4.483, -2.781], [-3.106, -1.793, -2.781], [-7.765, -4.483, -2.781], [-6.212, -1.793, -2.781], [-4.659, 0.897, -2.781], [-3.106, 3.586, -2.781], [-1.553, 0.897, -2.781], [-7.765, -2.69, -2.193], [-6.212, 0.0, -2.193], [-4.659, 2.69, -2.193], [-6.212, -5.38, -2.193], [-4.659, -2.69, -2.193], [-3.106, 0.0, -2.193], [-9.318, -5.38, -2.193], [0.0, 0.0, -2.193], [-7.765, -2.69, -0.294], [-6.212, 0.0, -0.294], [-4.659, 2.69, -0.294], [-6.212, -5.38, -0.294], [-4.659, -2.69, -0.294], [-3.106, 0.0, -0.294], [-9.318, -5.38, -0.294], [0.0, 0.0, -0.294], [-9.318, -1.793, 0.294], [-4.659, -4.483, 0.294], [-3.106, -1.793, 0.294], [-7.765, -4.483, 0.294], [-6.212, -1.793, 0.294], [-4.659, 0.897, 0.294], [-3.106, 3.586, 0.294], [-1.553, 0.897, 0.294], [-9.318, -1.793, 2.193], [-4.659, -4.483, 2.193], [-3.106, -1.793, 2.193], [-7.765, -4.483, 2.193], [-6.212, -1.793, 2.193], [-4.659, 0.897, 2.193], [-3.106, 3.586, 2.193], [-1.553, 0.897, 2.193], [-7.765, -2.69, 2.781], [-6.212, 0.0, 2.781], [-4.659, 2.69, 2.781], [-6.212, -5.38, 2.781], [-4.659, -2.69, 2.781], [-3.106, 0.0, 2.781], [-9.318, -5.38, 2.781], [0.0, 0.0, 2.781], [-7.765, -2.69, 4.685], [-6.213, 0.003, 4.681], [-4.658, 2.692, 4.676], [-6.214, -5.38, 4.681], [-4.659, -2.69, 4.68], [-3.107, 0.0, 4.683], [-9.32, -5.383, 4.683], [0.004, 0.002, 4.679], [-9.317, -1.791, 5.276], [-4.662, -4.483, 5.273], [-3.105, -1.796, 5.268], [-7.768, -4.487, 5.268], [-6.21, -1.79, 5.268], [-4.662, 0.903, 5.273], [-3.11, 3.59, 5.269], [-1.551, 0.89, 5.269], [-7.77, -4.491, 7.168], [-3.098, -1.796, 7.163], [-1.545, 0.88, 7.169], [-3.114, 3.596, 7.167], [-6.213, -1.788, 7.167], [-4.666, 0.913, 7.175], [-4.668, -4.487, 7.173], [-9.308, -1.785, 7.185], [-1.575, 2.676, 7.732], [-3.114, -0.004, 7.734], [-4.653, -2.687, 7.75], [-7.754, -2.698, 7.739], [-6.216, 0.006, 7.766], [-10.853, -2.688, 7.778], [-6.217, -5.369, 7.776], [-4.655, 2.707, 7.791], [-1.601, 2.632, 9.606], [-3.142, 0.002, 9.613], [-4.658, -2.675, 9.623], [-7.751, -2.755, 9.635], [-6.205, 0.019, 9.666], [-10.778, -2.65, 9.696], [-6.27, -5.342, 9.701], [-4.646, 2.714, 9.718], [-4.649, 0.918, 10.21], [-1.554, 0.844, 10.255], [-7.863, -4.522, 10.251], [-9.223, -1.762, 10.274], [-6.213, -1.807, 10.299], [-3.114, -1.771, 10.344], [-4.672, -4.467, 10.354], [-3.088, 3.63, 10.403], [-7.748, -1.0, 11.985], [-1.709, -0.618, 12.028], [-9.126, -4.616, 12.311], [-4.822, 0.817, 12.217], [-4.61, -2.883, 12.44], [-2.809, 1.276, 14.134], [-5.45, -5.101, 14.438], [-5.515, -0.005, 14.742], [-7.676, -6.881, 14.818], [-1.964, -1.736, 15.327], [-7.444, -2.94, 15.232], [-2.133, 3.6, 15.266], [-4.565, -2.978, 15.487], [-8.349, -5.307, 17.304], [-6.029, 1.483, 17.31], [-5.428, -5.328, 17.468], [-3.077, 1.343, 17.367], [-10.513, -3.032, 18.071], [-5.108, -1.578, 18.12], [-7.616, -3.036, 18.267], [-2.187, -1.682, 18.322], [-6.018, -3.851, 20.057], [-3.706, 2.757, 20.128], [-6.235, 1.409, 20.386], [-8.554, -5.244, 20.302]]}}], "notes_on_the_results": {"notes": ["the search could add or remove atoms at the chemical potentials given, as if from a reservoir, and the interface energy includes what that gained; had the two crystals been their only source, with pure elements left over, the same cells would give 1.91 J/m², or less if those elements reacted in turn"]}, "run_times": ["structure search with the learned potential PET-MAD, 3 runs (181 to 193 atoms): 710 to 1,552 s each on 16 vCPUs (AMD EPYC).", "r²SCAN relaxation in our DFT code, 3 runs (181 to 193 atoms): 340 to 598 s each on 16 vCPUs (Intel Xeon).", "r²SCAN single point in our DFT code (193 atoms): 1,277 s on 16 vCPUs (Intel Xeon).", "r²SCAN single point in our DFT code, 2 runs (181 to 182 atoms): 182 to 443 s each on 16 vCPUs (Intel Xeon)."]}